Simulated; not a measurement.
{"formula": "Fr2TlYBr6", "space_group": "Fm-3m", "property": "relaxed structure and formation energy", "method": {"name": "r²SCAN+rVV10", "program": "our DFT code", "known_error": "On compounds with a large volume per atom in our tests, it missed measured formation enthalpies by 0.06 eV per atom and volumes by 1.7% on average."}, "notes": ["A learned potential took the relaxation's first steps, and DFT finished it. No distortion of lower symmetry was looked for, except any that an order of spins or orbitals brings, so the crystal may be unstable against one.", "The values with spin–orbit coupling rest on a further run, with no atom moved. All the others leave it out. In our tests on six compounds, our DFT code and VASP differed by 0.01 eV per atom on average in the coupling's effect on the formation energy.", "The hull is built from a list of measured and predicted phases of these elements, in the same method. Most of those were relaxed by a learned potential and then loosely by DFT, which in a few left the potential's cell as it was.", "Our list of phases has no other structure of this formula, so none was compared.", "Nearly all the compounds of Fr from which the hull is built are copies of like elements' compounds, so a missing competing phase is likelier than usual.", "Francium has no stable isotope, so this crystal is radioactive.", "The gap of a halide in r²SCAN+rVV10 is typically 25 to 35% too narrow, by our tests.", "With spin–orbit coupling a gap in r²SCAN+rVV10 is usually too narrow, so it needn't be nearer the real one than the gap without."], "structure": {"cell": {"a": 11.778}, "sites": [["Fr", "8c", 0.25, 0.25, 0.25], ["Tl", "4a", 0, 0, 0], ["Y", "4b", 0.5, 0.5, 0.5], ["Br", "24e", 0.265, 0, 0]], "relaxed_in": "r²SCAN+rVV10", "before_relaxation": {"source": "a guess, made by putting other elements into another crystal's structure, with its cell estimated from like compounds, by learned potentials and a fit to DFT's volumes", "space_group": "Fm-3m", "cell": {"a": 12.018}, "sites": [["Fr", "8c", 0.25, 0.25, 0.25], ["Tl", "4a", 0, 0, 0], ["Y", "4b", 0.5, 0.5, 0.5], ["Br", "24e", 0.2655, 0, 0]]}}, "values": {"formation_energy_eV_per_atom": -1.872, "energy_above_hull_meV_per_atom": 27, "band_gap_eV": 3.9, "gap_is_direct": true, "least_direct_gap_eV": 3.9, "density_g_per_cm3": 4.95, "volume_Å3_per_atom": 40.85, "magnetic_order": "none", "formation_energy_with_spin_orbit_eV_per_atom": -1.852, "band_gap_with_spin_orbit_eV": 3.68, "least_direct_gap_with_spin_orbit_eV": 3.68, "dimensions_of_bonding": 3, "is_polar": false, "nearest_neighbours_Å": {"Y–Br": 2.77, "Tl–Br": 3.12, "Fr–Br": 4.17}, "neighbours": {"Fr": "12 Br at 4.17 Å [FrBr₁₂ cuboctahedron]", "Tl": "6 Br at 3.12 Å [TlBr₆ octahedron]", "Y": "6 Br at 2.77 Å [YBr₆ octahedron]", "Br": "1 Y at 2.77 Å, 1 Tl at 3.12 Å and 4 Fr at 4.17 Å"}, "lowest_mixture_of_other_formulas": [{"formula": "Fr3Y2Br9", "space_group": "R-3c", "share_of_atoms": 0.467, "formation_energy_eV_per_atom": -2.152, "structure_is_by_analogy": true}, {"formula": "Fr3YBr6", "space_group": "C2/c", "share_of_atoms": 0.333, "formation_energy_eV_per_atom": -2.113, "structure_is_by_analogy": true}, {"formula": "TlBr", "space_group": "Pm-3m", "share_of_atoms": 0.2, "formation_energy_eV_per_atom": -0.954, "structure_is_from": "the Materials Project"}], "energy_above_that_mixture_meV_per_atom": 27}, "notes_on_the_results": {"notes": ["Through its 6 Br, Tl shares corners with 6 Y. Through its 6 Br, Y shares corners with 6 Tl. That count leaves out Fr.", "The formation energy is relative to bcc Fr (a calculated form, as the solid has never been made), hcp Tl, hcp Y (ferromagnetic in r²SCAN+rVV10, unlike the real metal; the moments lower that metal by about 40 meV per Y atom) and solid Br₂.", "The relaxed crystal is itself among the listed phases, one built by analogy with a form of Cs₂TlYBr₆.", "No moments survive from a start with parallel spins.", "The band gap is direct, at L."]}, "run_times": {"relaxation_and_ground_state": ["The learned potential PET-MAD, first guess at the structure, which DFT may not use (10 atoms): 12 s on 4 vCPUs (AMD EPYC).", "Our DFT code, r²SCAN+rVV10 single point, 2 runs (10 atoms): 9 s (16 k-points) and 28 s (3×3×3 k-mesh, spin-polarised) on 4 vCPUs (AMD EPYC).", "Our DFT code, r²SCAN+rVV10 relaxation (10 atoms, 3×3×3 k-mesh, 6 steps): 66 s on 4 vCPUs (Intel Xeon).", "Our DFT code, r²SCAN+rVV10 relaxation (10 atoms, 5×5×5 k-mesh, 2 steps): 22 s on 16 vCPUs (Intel Xeon).", "Our DFT code, r²SCAN+rVV10 single point with band energies, 2 runs (10 atoms, 3×3×3 k-mesh): 12 s (bands at 12 k-points) and 16 s (bands at 22 k-points) on 4 vCPUs (AMD EPYC).", "Our DFT code, r²SCAN+rVV10+SOC single point with band energies, 2 runs (10 atoms, 16 k-points): 16 s (bands at 8 k-points) and 37 s (with a search for the band edges over many further k-points) on 16 vCPUs (AMD EPYC).", "Together these used 30 vCPU-minutes."]}}